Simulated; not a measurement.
{"formula": "CuAg3Au2", "space_group": "P-1", "property": "relaxed structure and formation energy", "method": {"name": "r²SCAN", "program": "dft", "known_error": "On alloys and other crystals with few anions or none in our tests, it missed measured formation enthalpies by 0.05 eV per atom and volumes by 1.5% on average. Its competing phases and elements may have used any of our builds. Put on one zero, their energies agreed within 0.13 meV per atom in nine of ten, but about one magnetic run in fifty ended in another state."}, "notes": ["A learned potential took the relaxation's first steps, and DFT finished it. No distortion of lower symmetry was looked for, except any that an order of spins or orbitals brings, so the crystal may be unstable against one.", "The values with spin–orbit coupling rest on a further run, with no atom moved. All the others leave it out.", "The hull is built from a list of measured and predicted phases of these elements, in the same method. Most of those were relaxed by a learned potential and then loosely by DFT, which in a few left the potential's cell as it was.", "In our tests the cohesive energies of 22 transition metals missed by 0.4 eV per atom on average, and a compound carries its elements' errors in proportion.", "The states at the Fermi level are averaged over about 0.1 eV.", "A label such as Ag1 counts that element's sites, in the structure's order.", "The formation energy is relative to fcc Cu, fcc Ag and fcc Au.", "Our list of phases has no other structure of this formula, so none was compared."], "structure": {"cell": {"a": 5.001, "b": 6.448, "c": 6.967, "alpha": 112.32, "beta": 91.98, "gamma": 105.85}, "sites": [["Cu", "2i", 0.1257, 0.1222, 0.3706], ["Ag", "2i", 0.0287, 0.3604, 0.7804], ["Ag", "2i", 0.2929, 0.6183, 0.542], ["Ag", "2i", 0.3763, 0.376, 0.1254], ["Au", "2i", 0.2026, 0.8741, 0.9593], ["Au", "2i", 0.4306, 0.1162, 0.6951]], "relaxed_in": "r²SCAN", "before_relaxation": {"source": "a calculated one from the Alexandria database", "space_group": "P-1", "cell": {"a": 5.061, "b": 6.524, "c": 7.056, "alpha": 112.06, "beta": 91.67, "gamma": 105.88}, "sites": [["Cu", "2i", 0.1251, 0.1208, 0.3713], ["Ag", "2i", 0.0307, 0.3613, 0.7809], ["Ag", "2i", 0.2929, 0.6194, 0.5419], ["Ag", "2i", 0.3757, 0.3752, 0.1257], ["Au", "2i", 0.203, 0.8744, 0.9595], ["Au", "2i", 0.4338, 0.1164, 0.6964]]}}, "values": {"formation_energy_eV_per_atom": -0.01, "energy_above_hull_meV_per_atom": 52, "cohesive_energy_eV_per_atom": 3.23, "band_gap_eV": 0.0, "states_at_fermi_level_per_eV_per_atom": 0.26, "unenhanced_sommerfeld_coefficient_mJ_per_K2_per_mol_of_atoms": 0.62, "density_g_per_cm3": 13.13, "volume_Å3_per_atom": 16.46, "magnetic_order": "none", "formation_energy_with_spin_orbit_eV_per_atom": -0.011, "band_gap_with_spin_orbit_eV": 0.0, "states_at_fermi_level_with_spin_orbit_per_eV_per_atom": 0.27, "dimensions_of_bonding": 3, "is_polar": false, "nearest_neighbours_Å": {"Cu–Au": 2.7, "Cu–Ag": 2.74, "Ag–Ag": 2.78}, "neighbours": {"Cu": "5 Au at 2.70 to 2.98 Å, 6 Ag at 2.74 to 2.96 Å and 1 Cu at 2.92 Å [cuboctahedron]", "Ag1": "2 Cu at 2.74 and 2.81 Å, 6 Ag at 2.79 to 2.97 Å and 4 Au at 2.82 to 2.91 Å [cuboctahedron]", "Ag2": "6 Ag at 2.78 to 2.88 Å, 3 Cu (1 at 2.82, 1 at 2.84 and 1 at 2.96 Å) and 3 Au (1 at 2.84, 1 at 2.87 and 1 at 2.93 Å) [cuboctahedron]", "Ag3": "6 Ag at 2.78 to 2.92 Å, 5 Au at 2.82 to 2.93 Å and 1 Cu at 2.88 Å [cuboctahedron]", "Au1": "2 Cu at 2.79 and 2.80 Å, 6 Ag at 2.82 to 2.93 Å and 4 Au at 2.87 to 2.95 Å [cuboctahedron]", "Au2": "3 Cu (1 at 2.70, 1 at 2.71 and 1 at 2.98 Å), 3 Au (1 at 2.78, 1 at 2.91 and 1 at 2.95 Å) and 6 Ag at 2.82 to 2.93 Å [cuboctahedron]"}, "lowest_mixture_of_other_formulas": [{"formula": "Ag4Au3", "space_group": "Immm", "share_of_atoms": 0.467, "formation_energy_eV_per_atom": -0.074, "structure_is_from": "Alexandria"}, {"formula": "Ag3Au", "space_group": "Pm-3m", "share_of_atoms": 0.311, "formation_energy_eV_per_atom": -0.059, "structure_is_from": "the Materials Project"}, {"formula": "Cu3Au", "space_group": "Pm-3m", "share_of_atoms": 0.222, "formation_energy_eV_per_atom": -0.041, "structure_is_from": "the Materials Project"}], "energy_above_that_mixture_meV_per_atom": 52}, "notes_on_the_results": {"notes": ["No lower state came from starting with parallel spins."]}, "run_times": {"relaxation_and_ground_state": ["The learned potential PET-MAD, first guess at the structure, which DFT may not use (12 atoms): 14 s on 4 vCPUs (Intel Xeon).", "r²SCAN single point (12 atoms, 48 k-points, spin-polarised): 37 s on 4 vCPUs (Intel Xeon).", "r²SCAN single point, 4 runs (12 atoms): from 11 s (175 k-points, spin-polarised, light settings) to 54 s (480 k-points) on 16 vCPUs, summing to 1.8 min.", "r²SCAN relaxation, 2 runs (12 atoms): 15 s (216 k-points, 6 steps) and 29 s (480 k-points, 5 steps) on 16 vCPUs (AMD EPYC).", "r²SCAN single point with band energies (12 atoms, 240 k-points, bands at 584 k-points): 16 s on 16 vCPUs (AMD EPYC).", "r²SCAN single point with density of states (12 atoms, 120 k-points, 960-point k-mesh for the density of states): 13 s on 16 vCPUs (AMD EPYC).", "r²SCAN+SOC single point with density of states (12 atoms, 120 k-points, 960-point k-mesh for the density of states): 72 s on 16 vCPUs (AMD EPYC).", "Together these used 70 vCPU-minutes."]}}